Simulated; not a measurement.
{"formula": "Cs3MnF6", "space_group": "I4/mmm", "property": "effective masses", "method": {"name": "r²SCAN+U without spin–orbit coupling or phonons, as the bare bands' conductivity masses, averaged over each edge's carriers at 300 K", "program": "The DFT code and BoltzTraP2 26.3.1"}, "notes": ["A carrier's mass is the harmonic mean over directions.", "The distance to the next band is the least at one k-point, among the states within 0.1 eV of the edge.", "A density-of-states mass is that of one band with both spins which would hold as many carriers.", "The moments are held in their order, which a real crystal may have lost at 300 K. Another order, even of nearly the same energy, can halve or double a heavy mass.", "Values are capped at 50 mₑ. A heavier mass is only rough, and the interpolation's noise can make it far too light.", "These masses can depend strongly on the U, and with the same U two codes differed by a quarter in one of our tests. Real carriers in such a crystal may hop as small polarons, which are left out.", "Coordinates of k are in the reciprocal axes of the conventional cell.", "The remaining notes are on the crystal's structure and ground state.", "In our tests on five chlorides and bromides, the gap in r²SCAN with a U was up to 1.5 eV too narrow. We have tested no fluoride, whose gap may be several eV too narrow.", "r²SCAN+U can choose the wrong magnetic order, or give one to a crystal that really has none."], "caution": "Some of these results are doubtful; see the notes after them.", "structure": {"cell": {"a": 6.59, "c": 9.779}, "sites": [["Cs", "2a", 0, 0, 0], ["Cs", "4d", 0, 0.5, 0.25], ["Mn", "2b", 0, 0, 0.5], ["F", "4e", 0, 0, 0.2855], ["F", "8h", 0.2993, 0.2993, 0]], "relaxed_in": "r²SCAN+U (U = 1.7 eV on Mn)", "starting_structure": "a calculated one, made by putting other elements into a structure from the Materials Project or the Crystallography Open Database and relaxing it with the learned potential PET-OMat"}, "values": {"electron_mass_mₑ": 3.5, "electron_masses_by_direction_mₑ": {"in the ab plane": 2.4, "along c": "over 50"}, "electron_density_of_states_mass_mₑ": 4.6, "effective_density_of_conduction_states_at_300_K_per_cm3": 2.5e+20, "conduction_bottom_at": "Γ", "distance_to_the_next_conduction_band_of_its_spin_eV": 2.92, "distance_to_the_conduction_bottom_of_the_other_spin_eV": 2.01, "hole_mass_mₑ": 2.8, "hole_masses_by_direction_mₑ": {"in the ab plane": 17, "along c": 1.0}, "hole_density_of_states_mass_mₑ": 5.9, "effective_density_of_valence_states_at_300_K_per_cm3": 3.6e+20, "valence_top_at": "zone-boundary point k = (0.5, 0, 0.5)", "distance_to_the_next_valence_band_of_its_spin_eV": 1.91, "distance_to_the_valence_top_of_the_other_spin_eV": 2.36}, "ground_state": {"method": "r²SCAN+U", "program": "dft", "energy_above_hull_meV_per_atom": 16, "magnetic_order": "ferromagnetic", "kind_of_order_is_decided_in_this_method": false}, "notes_on_the_results": {"notes": ["Electrons, whose edge lies at Γ: 2.36 mₑ in the ab plane and 740 along c, with a harmonic mean of 3.54. Their density-of-states mass, that of one band with both spins which would hold as many carriers as all their valleys do, is 4.59 mₑ. At the edge's own wavevector, the next band of its spin lies 2.92 eV higher. Among the states within 0.1 eV of the edge, that vertical distance is no smaller. The other spin's edge lies about 2.01 eV higher.", "The gap of these bands, 1.65 eV, is well under HSE06's, 3.47, but HSE06 can overstate the gaps of such compounds, so either may be the nearer.", "The remaining notes are on the crystal's structure and ground state.", "Another structure of this formula, one built by analogy in space group P4/mnc, lies 8 meV per atom below the crystal.", "The magnetic order is undecided, since the lowest states are too close to rank with confidence."], "on_the_method": {"known_error": "We have no test on magnets or on bands as narrow as its electrons', whose masses depend strongly on the functional and the U, and whose real carriers often hop as small polarons."}}, "run_times": {"this_property": ["r²SCAN+U single point with band energies, 5 runs (10 atoms, 6×6×6 k-mesh, spin-polarised): from 12 s (bands at 30 k-points) to 21 s (bands at 259 k-points) on 16 vCPUs (Intel Xeon), summing to 80 s.", "BoltzTraP2, band interpolation and Boltzmann transport (10 atoms, 2 bands, 438 irreducible k-points): 3 s on 4 vCPUs (AMD EPYC).", "Together these used 22 vCPU-minutes."]}}